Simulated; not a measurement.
{"formula": "Sc5CoAg2", "space_group": "Pbam", "property": "magnetic ground state among collinear orders", "method": {"name": "r²SCAN", "program": "dft", "known_error": "On metals of V to Ni other than oxides and halides in our tests, it told rightly whether a magnet has a net moment or is an antiferromagnet in 82 of 96, made strong magnets' net moments 14% too large on average, and gave moments to 13 of 22 that have no magnetic order. Its competing phases and elements may have used any of our builds. Put on one zero, their energies agreed within 0.13 meV per atom in nine of ten, but about one magnetic run in fifty ended in another state."}, "notes": ["The moments are spins alone, and a site's is that within a sphere whose radius is about 0.4 of its atom's shortest bond.", "A label such as Sc2 counts that element's sites, in the structure's order.", "The polarisation is averaged over about 0.1 eV.", "Moments that are too large can reverse the polarisation's sign, as they do in iron.", "r²SCAN puts the magnetic metals Cr, Fe and Co too low in energy beside many of their compounds, so one that has been made can seem unstable, most of all where that element is among its competing phases.", "In our tests r²SCAN made most magnetic metals' net moments too large, a few by over half. A weak moment can be several times too large, and even a large one may not be real."], "caution": "Some of these results are doubtful; see the notes after them.", "values": {"magnetic_order": "ferrimagnetic", "kind_of_order_is_decided_in_this_method": false, "net_moment_μB_per_formula_unit": 0.06, "magnetisation_T": 0.005, "site_moments_μB": {"Sc2": 0.11, "Sc3": 0.19, "Co": -1.09}, "spin_polarisation_at_fermi_level_percent": 15, "list_of_orders": [{"order": "parallel spins on Co", "energy_meV_per_magnetic_atom": 0}, {"order": "spins opposed in all of the Co–Co pairs at 4.70 Å, none at 6.13 Å and none at 6.35 Å", "energy_meV_per_magnetic_atom": 3.8}, {"order": "spins opposed in half of the Co–Co pairs at 4.70 Å, none at 6.13 Å and half at 6.35 Å", "energy_meV_per_magnetic_atom": 6.8}, {"order": "spins opposed in none of the Co–Co pairs at 4.70 Å, none at 6.13 Å and half at 6.35 Å", "energy_meV_per_magnetic_atom": 10.1}]}, "structure": {"cell": {"a": 6.131, "b": 11.121, "c": 4.697}, "sites": [["Sc", "2a", 0, 0, 0], ["Sc", "4g", 0.1346, 0.2883, 0], ["Sc", "4h", 0.1652, 0.5987, 0.5], ["Co", "2c", 0, 0.5, 0], ["Ag", "4h", 0.1159, 0.8583, 0.5]], "relaxed_in": "r²SCAN", "starting_structure": "a calculated one from the Alexandria database"}, "ground_state": {"method": "r²SCAN", "program": "dft", "energy_above_hull_meV_per_atom": 47}, "notes_on_the_results": {"notes": ["Another order lies about as low in the rougher runs, and the net moment is small, so the kind of order isn't decided.", "By their coarse meshes of k-points, the list's energies can be several meV off.", "The sites' moments are largely cancelled by an opposed spin that is spread over the other atoms and between them.", "This is the lowest state found from ten collinear starts. The list's distances and energies, per Co, are from rougher runs with fewer k-points, on the structure relaxed from parallel spins. With the full k-points, and relaxed only where that promised a gain, the best other state whose large spins aren't parallel lies 5.6 meV per Co higher. The list leaves out further states, from +12.2 up.", "By our own fit to the orders' energies, the couplings compete. So a non-collinear order, which this search leaves out, may be lower."]}}